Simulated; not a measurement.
{"formula": "Rb2Np3ZrO12", "space_group": "R-3m", "property": "band gap", "method": {"name": "HSE06, without phonons or spin–orbit coupling", "program": "dft", "known_error": "We have no test on such magnets, and in our tests on four magnetic dioxides of actinides HSE06 missed the measured gap by 0.3 eV on average."}, "notes": ["Whether the gap is direct is judged in the zone of the magnetic cell, which is twice as large as the crystal's primitive cell and folds its bands.", "Spin–orbit coupling, which is left out, splits a partly filled f shell, and may change this gap markedly.", "The remaining notes are on the crystal's structure and ground state.", "A partly filled 5f shell has several states in r²SCAN, and a calculation can end in one that is up to 0.1 eV per atom above the lowest, with another gap and another ranking of the magnetic orders.", "The ground state's moments on neptunium are the spins alone, without the orbital moments that spin–orbit coupling brings. The real moments on neptunium, and their order, may be quite different, or they may vanish.", "r²SCAN puts the filled 5f levels of neptunium too high and the empty ones too low, so the real gap may be much wider than r²SCAN's, as it was by 1.5 to 2 eV in our tests of three dioxides.", "r²SCAN can choose the wrong magnetic order, or give one to a crystal that really has none."], "caution": "The crystal's structure or ground state is in some doubt; see the notes after the results.", "structure": {"cell": {"a": 7.834, "c": 18.412}, "sites": [["Rb", "6c", 0, 0, 0.3733], ["Np", "9d", 0.5, 0, 0.5], ["Zr", "3a", 0, 0, 0], ["O", "18h", 0.1283, 0.8717, 0.19], ["O", "18h", 0.1279, 0.8721, 0.9371]], "relaxed_in": "r²SCAN", "starting_structure": "a calculated one from the Alexandria database"}, "values": {"band_gap_eV": 3.48, "gap_type": "indirect", "least_direct_gap_eV": 3.51, "band_gap_with_spin_orbit_eV": null}, "ground_state": {"method": "r²SCAN", "program": "dft", "energy_above_hull_meV_per_atom": 40, "band_gap_eV": 1.68, "band_gap_with_spin_orbit_eV": 1.37, "magnetic_order": "antiferromagnetic", "kind_of_order_is_decided_in_this_method": false}, "notes_on_the_results": {"notes": ["HSE06 with spin–orbit coupling isn't set up here for magnets. The change that the coupling makes in r²SCAN would leave a gap of 3.16 eV, but what it does to this partly filled shell there needn't hold in HSE06.", "The remaining notes are on the crystal's structure and ground state.", "The magnetic order is undecided, since the lowest states are too close to rank with confidence.", "The ground state's band edges weren't searched for again with spin–orbit coupling, so its gap with that may be too wide."]}, "run_times": {"this_property": ["HSE06 single point with band energies, 2 runs (36 atoms, 16 k-points, bands at 4 k-points, spin-polarised): 9.3 to 11 min each on 32 vCPUs (Intel Xeon).", "PBEsol+U single point, 2 runs (36 atoms, 4 k-points, spin-polarised): 32 to 43 s each on 4 vCPUs (Intel Xeon).", "PBEsol+U search for the lowest filling of the orbitals (36 atoms, 4 k-points, spin-polarised, light settings): 88 s on 4 vCPUs (Intel Xeon).", "Together these used 11 vCPU-hours."]}}